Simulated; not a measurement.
{"formula": "ZrNbCo", "space_group": "Imma", "property": "relaxed structure and formation energy", "method": {"name": "r²SCAN", "program": "dft", "known_error": "On magnetic metals in our tests, it missed measured formation enthalpies by 0.08 eV per atom and volumes by 2% on average. Its competing phases and elements may have used any of our builds. Put on one zero, their energies agreed within 0.13 meV per atom in nine of ten, but about one magnetic run in fifty ended in another state."}, "notes": ["A learned potential took the relaxation's first steps, and DFT finished it. No distortion of lower symmetry was looked for, except any that an order of spins or orbitals brings, so the crystal may be unstable against one.", "The hull is built from a list of measured and predicted phases of these elements, in the same method. Most of those were relaxed by a learned potential and then loosely by DFT, which in a few left the potential's cell as it was.", "In our tests the cohesive energies of 22 transition metals missed by 0.4 eV per atom on average, and a compound carries its elements' errors in proportion.", "The states at the Fermi level are averaged over about 0.1 eV.", "The formation energy is relative to ω-Zr (lower in r²SCAN than its usual form), bcc Nb and ferromagnetic fcc Co (lower in r²SCAN than its usual form).", "r²SCAN puts the magnetic metals Cr, Fe and Co too low in energy beside many of their compounds, so one that has been made can seem unstable, most of all where that element is among its competing phases. In our tests, the formation energies of CoSb, Co₂P, Zr₂Co, HfCo₂, FeGe, FeSi and Cr₃Si lay about 0.1 to 0.2 eV per atom above measured ones, but those of Pt's alloys with Cr or Fe (CrPt₃, FePt, FePt₃ and Fe₃Pt) lay about as far below.", "r²SCAN can give a metal moments that are too large, or that the real one lacks, and can choose the wrong order."], "values": {"formation_energy_eV_per_atom": -0.078, "energy_above_hull_meV_per_atom": 134, "cohesive_energy_eV_per_atom": 5.69, "band_gap_eV": 0.0, "states_at_fermi_level_per_eV_per_atom": 0.77, "unenhanced_sommerfeld_coefficient_mJ_per_K2_per_mol_of_atoms": 1.8, "density_g_per_cm3": 7.91, "volume_Å3_per_atom": 17.01, "magnetic_order": "antiferromagnetic", "kind_of_order_is_decided_in_this_method": true, "net_moment_μB_per_formula_unit": 0.0, "dimensions_of_bonding": 3, "is_polar": false, "nearest_neighbours_Å": {"Nb–Co": 2.59, "Zr–Co": 2.89}, "neighbours": {"Zr": "6 Co (2 at 2.89 and 4 at 3.16 Å), 6 Nb (2 at 3.03 and 4 at 3.12 Å) and 4 Zr (2 at 3.13 and 2 at 3.31 Å)", "Nb": "4 Co at 2.59 Å, 2 Nb at 2.69 Å and 6 Zr (2 at 3.03 and 4 at 3.12 Å) [icosahedron]", "Co": "4 Nb at 2.59 Å, 2 Co at 2.70 Å and 6 Zr (2 at 2.89 and 4 at 3.16 Å) [icosahedron]"}, "lowest_mixture_of_other_formulas": [{"formula": "ZrCo", "space_group": "Pm-3m", "share_of_atoms": 0.667, "formation_energy_eV_per_atom": -0.318, "structure_is_from": "the Materials Project"}, {"formula": "Nb", "share_of_atoms": 0.333}], "energy_above_that_mixture_meV_per_atom": 134}, "structure": {"cell": {"a": 5.391, "b": 5.385, "c": 7.032}, "sites": [["Zr", "4e", 0, 0.25, 0.614], ["Nb", "4a", 0, 0, 0], ["Co", "4c", 0.25, 0.25, 0.25]], "relaxed_in": "r²SCAN", "before_relaxation": {"source": "a calculated one from the Alexandria database", "space_group": "Imma", "cell": {"a": 5.371, "b": 5.399, "c": 7.1}, "sites": [["Zr", "4e", 0, 0.25, 0.6162], ["Nb", "4a", 0, 0, 0], ["Co", "4c", 0.25, 0.25, 0.25]]}}, "notes_on_the_results": {"notes": ["Another structure of this formula, one from Alexandria in space group Fmmm, lies 28 meV per atom below the crystal. That structure has a formation energy of −0.106 eV per atom and 16.6 Å³ per atom, and is listed with 6 atoms in its primitive cell. On its own mesh of k-points, that structure's gap is zero in r²SCAN."]}, "run_times": {"relaxation_and_ground_state": ["The learned potential PET-OMat, first guess at the structure, which DFT may not use (6 atoms): 8 s on 4 vCPUs (Intel Xeon).", "r²SCAN single point, 5 runs (6 atoms): from 5 s (108 k-points, spin-polarised) to 12 s (432 k-points, spin-polarised, light settings) on 4 vCPUs (AMD EPYC), summing to 39 s.", "r²SCAN single point, 12 runs (spin-polarised): from 6 s (12 atoms, 216 k-points, light settings) to 84 s (24 atoms, 252 k-points) on 16 vCPUs, summing to 4.2 min.", "r²SCAN relaxation, 4 runs (spin-polarised): from 6 s (6 atoms, 7×7×7 k-mesh, 5 steps) to 3.0 min (24 atoms, 120 k-points, 5 steps) on 16 vCPUs, summing to 4.0 min.", "r²SCAN single point with band energies (24 atoms, 252 k-points, bands at 118 k-points, spin-polarised): 2.2 min on 16 vCPUs (Intel Xeon).", "Together these used 2.8 vCPU-hours."]}}